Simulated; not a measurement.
{"defect": "a vacancy of Ge", "place": "3.6 Å into the Ge from interface 1, the (001) interface of Ge under Si", "stack": "Ge on Si(001)", "series": ["the Ge vacancy in a stack of Ge on Si(001), by its depth at interface 1, the (001) interface of Ge under Si"], "model": "The clean cell has 240 atoms and is 12.2 × 12.2 Å in the plane. It repeats 17 Å of Ge and 16 Å of Si, with no vacuum. The cell is a coherent (001) superlattice of 17 Å of Ge and 16 Å of Si, with Si's r²SCAN lattice constant in the plane (a = 5.444 Å). The Ge is compressed by 4.1%. It was built from the ideal lattices, and r²SCAN relaxed its atoms and its period.", "method": "Plane-wave PAW DFT in our DFT code, with waves that fade out about a cutoff of 510 eV and end at 561, the one k-point (¼, ¼, ¼) and 0.01 eV of Gaussian smearing. The meta-GGA r²SCAN and the screened hybrid HSE06 each relaxed all the atoms, at a fixed lattice. The learned potential PET-MAD, which knows no charge, relaxed 62 starts near this site and proposed 12 forms. Rough neutral single points, and then the relaxed states' orbitals, suggested which charges could be stable with the Fermi level between about -0.2 and 1.1 eV on HSE06's scale below. No charge past ±4 was tried, nor past ±2 in a cell that differs from the clean one only by an O atom or an added H. r²SCAN relaxed the likeliest forms, and some that were built by rule, with the charge 0, −1, −2, −3 or −4. In each charge that it held, it also relaxed any new form among the lowest two that another learned potential found from those forms and 32 or more distortions. That search had two rounds, whose starts and forms are counted together, repeats included. The second had more and other distortions, and handed up to twice as many forms to r²SCAN. HSE06 relaxed the lowest of them and further starts, with the charge 0, −1 or −2. Each charge's lowest state was then solved again, in every functional, with a free spin and a search for lower electronic states. A charge counts only if it stays at the defect. Its periodic images are removed by this study's own solution of Komsa and Pasquarello's model, with a Gaussian charge and a fitted dipole between layers of calculated permittivity, lined up at the far atoms. As a check, HSE06 relaxed each state again in a cell of twice the area, without that search. A layer's band edges are calculated apart, in the same functional on a k-mesh, and lined up by the potential at its inner atoms. They are the bulk material's, and lack a thin layer's confinement, though a monolayer's are those of the lone sheet. A crystal's have r²SCAN's shift from spin–orbit coupling, which nothing else has, and a glass's lie in the tails of its bands. No energy has vibrations or temperature.", "known_errors": "Against 10 measured levels of dangling bonds at Si and SiC under SiO₂, HSE06 was 0.58 eV off on average (28% of the gap). That failed our check, as it did no better between like cases than predicting no change. On Si its +1/0 levels were on average 0.31 eV too low (28%), and its 0/−1 levels 0.13 eV too high (12%). On SiC those of a C adatom over a second-layer C, which may not be the measured centre, were 2.01 eV too high (62%). Against 46 measured levels of main-group defects in bulk crystals, placed in the middle of such stacks' channels, HSE06 gave a value for 43, and was 0.13 eV off on average (7% of the gap). That missed our marks, but beat predicting no change between like cases. Against 24 measured levels of transition metals placed likewise, HSE06 was 0.18 eV off on average (13% of the gap). That passed our check. Against 7 measured valence offsets of heterojunctions, HSE06 was 0.12 eV off on average (23% of their size). That missed our marks, but beat predicting no change between like cases. HSE06's isotropic hyperfine couplings were a median of 22% from 9 measured ones. That missed our marks, but beat predicting no change between like cases. This stack's HSE06 barrier for holes from Ge into Si, as a mean over its interfaces, is 0.19 eV (24%) over the median of 2 laboratories' measurements. A 4×4 k-mesh moved r²SCAN's formation energies of seven defects by up to 0.03 eV (about 1%) in a stack on Si that is 12 Å wide, and a Si vacancy's by 0.18 eV (about 5%) in one of 11 Å. The search for forms had one round unless the method says two, and it can miss a lower one, above all in a glass. After one round, a harder search put some charge over 0.1 eV lower in r²SCAN in 18 of 70 random defects, by 0.55 eV on average (19% of those formation energies) and up to 1.3. After two, a third round did so in 8 of 50 others, by 0.47 eV on average (23% of those formation energies) and up to 1.0. A state with fewer than two unpaired electrons had our DFT code's light search for lower electronic states, and its standard one lowered none of 180 such states. In 139 defects, VASP's r²SCAN levels on the same structures differed by 0.02 eV on average (0.8% of the first layer's HSE06 gap).", "notes": ["In HSE06 the conduction band of Si reaches into the gap of Ge, to 0.16 eV, so a level or a Fermi level over that lies in that band."], "conventions": "Edges, levels and orbitals count from each functional's own valence edge of Ge, where that layer comes nearest to the defect. A formation energy has the Fermi level there, and exchanges atoms with Ge. A solid element has its r²SCAN structure, a dense k-mesh, and no spin unless it's Cr, Mn, Fe, Co or Ni. Atoms keep their numbers in the clean stack. The near atoms' places count from the defect's centre, with z across the layers. Each is at its periodic image nearest that, so a bond may cross the cell's edge. An IAO charge is an atom's charge in our DFT code's intrinsic atomic orbitals. A distortion includes any shift of whole layers against each other, which so small a cell can exaggerate.", "the_site_in_the_clean_stack_in_HSE06": {"atoms": [{"atom": "Ge92", "bonds_angstrom": ["Ge 2.416", "Ge 2.416", "Ge 2.417", "Ge 2.417"], "bond_angles_degrees": [105.5, 105.6, 111.4, 111.4, 111.4, 111.5], "iao_charge": 0.0}], "distances_between_its_neighbours_angstrom": [3.85, 3.85, 3.99, 3.99, 3.99, 3.99]}, "band_edges_eV": {"HSE06": {"Ge": {"valence": 0.0, "conduction": 0.45}, "Si": {"valence": -0.96, "conduction": 0.16}}, "HISS": {"Ge": {"valence": 0.0, "conduction": 0.66}, "Si": {"valence": -1.03, "conduction": 0.38}}, "TASK": {"Ge": {"valence": 0.0, "conduction": 0.56}, "Si": {"valence": -0.94, "conduction": 0.07}}, "r²SCAN": {"Ge": {"valence": 0.0, "conduction": 0.18}, "Si": {"valence": -0.9, "conduction": -0.15}}, "G₀W₀ from HSE06, in the bulk crystal, on HSE06's scale, with no like correction to the defect's levels": {"known_error": "G₀W₀'s edges aren't shown to be better than the hybrids'.", "Ge": {"valence": -0.54, "conduction": 0.08}, "Si": {"valence": -1.51, "conduction": -0.11}}}, "lowest held charges as the Fermi level rises through the gap of Ge": {"HSE06": ["0", "−1", "−2"], "HISS": ["0", "−1", "−2"], "TASK": ["−1", "−2"], "r²SCAN": ["−1", "−2"]}, "charge_transition_levels": [{"charges": "0/−1", "eV": {"HSE06": 0.07, "HISS": 0.21, "TASK": -0.03, "r²SCAN": -0.13}, "against Ge": {"in the gap": ["HSE06", "HISS"], "under the valence edge": ["TASK", "r²SCAN"]}, "in_HSE06": {"both_charges_can_be_the_lowest": true, "mass_weighted_distortion_angstrom_root_u": 3.1, "from the edges of Ge, eV": {"over_valence": 0.07, "under_conduction": 0.38}, "from the edges of Si, eV": {"over_valence": 1.03, "under_conduction": 0.1}, "at the fixed atoms of charge 0": {"vertical_level_eV": 0.18, "relaxation_energy_eV": 0.11}, "at the fixed atoms of charge −1": {"vertical_level_eV": -0.04, "relaxation_energy_eV": 0.11}, "eV in a cell of twice the area": 0.12}}, {"charges": "−1/−2", "eV": {"HSE06": 0.27, "HISS": 0.49, "TASK": 0.23, "r²SCAN": 0.07}, "against Ge": {"in the gap": ["HSE06", "HISS", "TASK", "r²SCAN"]}, "in_HSE06": {"both_charges_can_be_the_lowest": true, "mass_weighted_distortion_angstrom_root_u": 3.3, "from the edges of Ge, eV": {"over_valence": 0.27, "under_conduction": 0.17}, "from the edges of Si, eV": {"over_valence": 1.23, "under_conduction": -0.11}, "at the fixed atoms of charge −2": {"vertical_level_eV": 0.14, "relaxation_energy_eV": 0.13}, "eV in a cell of twice the area": 0.31}}], "U = E(q+1) + E(q−1) − 2E(q), in eV, by q": {"−1": {"HSE06": 0.2, "HISS": 0.27, "TASK": 0.27, "r²SCAN": 0.2}}, "charge_states": [{"charge": "0", "formation_energy_eV": {"HSE06": 1.78, "HISS": 2.54, "r²SCAN": 1.7}, "in_HSE06": {"net_spin_moment_mu_B": 0, "atoms": [{"atom": "Ge109", "bonds_angstrom": {"Ge111": 2.446, "Ge120": 2.451, "Ge99": 2.567, "Ge102": 2.815}, "bond_angles_degrees": [99.5, 100.6, 101.1, 101.2, 101.7, 145.9], "iao_charge": -0.02, "iao_charge_in_the_clean_stack": 0.0}, {"atom": "Ge102", "bonds_angstrom": {"Ge112": 2.446, "Ge117": 2.451, "Ge97": 2.567, "Ge109": 2.815}, "bond_angles_degrees": [99.5, 100.6, 101.1, 101.2, 101.7, 145.9], "iao_charge": -0.02, "iao_charge_in_the_clean_stack": 0.0}, {"atom": "Ge90", "bonds_angstrom": {"Ge80": 2.444, "Ge72": 2.446, "Ge100": 2.565, "Ge81": 2.809}, "bond_angles_degrees": [99.4, 100.5, 101.1, 101.5, 101.6, 145.8], "iao_charge": -0.02, "iao_charge_in_the_clean_stack": 0.0}, {"atom": "Ge81", "bonds_angstrom": {"Ge77": 2.443, "Ge71": 2.446, "Ge96": 2.565, "Ge90": 2.809}, "bond_angles_degrees": [99.4, 100.5, 101.1, 101.5, 101.5, 145.9], "iao_charge": -0.02, "iao_charge_in_the_clean_stack": 0.0}], "distances_across_the_defect_angstrom": {"Ge90–Ge81": 2.81, "Ge109–Ge102": 2.81, "Ge109–Ge81": 3.55, "Ge102–Ge90": 3.55, "Ge102–Ge81": 3.55, "Ge109–Ge90": 3.55}, "new_bonds_angstrom": {"Ge81–Ge90": 2.81, "Ge102–Ge109": 2.81}, "largest_move_of_a_host_atom_angstrom": {"within 5 Å": 0.52, "beyond": 0.2}, "localised_orbitals": [{"eV": 0.19, "spin": "both", "filling": 0.0, "share_on_the_near_atoms": 0.53, "largest_shares": {"Ge81": 0.13, "Ge90": 0.13, "Ge96": 0.06, "Ge100": 0.06}}, {"eV": 0.21, "spin": "both", "filling": 0.0, "share_on_the_near_atoms": 0.51, "largest_shares": {"Ge102": 0.12, "Ge109": 0.12, "Ge97": 0.06, "Ge99": 0.06}}], "included_correction_for_periodic_images_eV": 0.0, "near_atoms_angstrom": {"Ge81": [0.45, -1.33, -1.46], "Ge90": [-0.45, 1.33, -1.46], "Ge109": [-1.33, -0.46, 1.48], "Ge102": [1.33, 0.46, 1.48], "Ge100": [-1.16, 3.33, -0.02], "Ge96": [1.17, -3.33, -0.02], "Ge99": [-3.33, -1.17, 0.04], "Ge97": [3.33, 1.17, 0.04], "Ge80": [-2.4, 1.18, -2.93], "Ge77": [2.4, -1.18, -2.93], "Ge71": [-1.18, -2.4, -2.93], "Ge72": [1.18, 2.4, -2.93], "Ge120": [-2.4, 1.18, 2.96], "Ge117": [2.4, -1.18, 2.96], "Ge112": [1.19, 2.4, 2.96], "Ge111": [-1.19, -2.4, 2.96], "Ge84": [-4.21, 0.57, -1.44]}}, "change of HSE06's formation energy in a cell of twice the area, eV": -0.03}, {"charge": "−1", "formation_energy_eV": {"HSE06": 1.85, "HISS": 2.75, "r²SCAN": 1.57}, "in_HSE06": {"net_spin_moment_mu_B": 1, "atoms": [{"atom": "Ge109", "bonds_angstrom": {"Ge111": 2.454, "Ge120": 2.455, "Ge99": 2.566, "Ge102": 2.788}, "bond_angles_degrees": [99.5, 99.9, 100.9, 101.4, 101.7, 146.3], "iao_charge": 0.0, "iao_charge_in_the_clean_stack": 0.0}, {"atom": "Ge102", "bonds_angstrom": {"Ge112": 2.453, "Ge117": 2.456, "Ge97": 2.565, "Ge109": 2.788}, "bond_angles_degrees": [99.6, 100.0, 101.0, 101.4, 101.7, 146.2], "iao_charge": 0.0, "iao_charge_in_the_clean_stack": 0.0}, {"atom": "Ge90", "bonds_angstrom": {"Ge80": 2.454, "Ge72": 2.458, "Ge100": 2.528}, "bond_angles_degrees": [96.8, 98.9, 100.3], "iao_charge": -0.09, "iao_charge_in_the_clean_stack": 0.0}, {"atom": "Ge81", "bonds_angstrom": {"Ge77": 2.453, "Ge71": 2.457, "Ge96": 2.525}, "bond_angles_degrees": [97.0, 99.1, 100.4], "iao_charge": -0.09, "iao_charge_in_the_clean_stack": 0.0}], "distances_across_the_defect_angstrom": {"Ge109–Ge102": 2.79, "Ge90–Ge81": 2.93, "Ge109–Ge90": 3.44, "Ge102–Ge81": 3.44, "Ge102–Ge90": 3.45, "Ge109–Ge81": 3.45}, "new_bonds_angstrom": {"Ge102–Ge109": 2.79}, "largest_move_of_a_host_atom_angstrom": {"within 5 Å": 0.53, "beyond": 0.2}, "hirshfeld_spins": {"Ge81": 0.16, "Ge90": 0.15, "Ge100": 0.07, "Ge96": 0.07}, "hyperfine_couplings_MHz": [{"atom": "Ge90", "isotope": "Ge-73", "isotropic": -219.9, "principal_values": [-230.7, -215.7, -213.2]}, {"atom": "Ge81", "isotope": "Ge-73", "isotropic": -219.3, "principal_values": [-230.4, -214.9, -212.5]}, {"atom": "Ge100", "isotope": "Ge-73", "isotropic": -49.4, "principal_values": [-57.1, -46.0, -45.2]}, {"atom": "Ge96", "isotope": "Ge-73", "isotropic": -48.8, "principal_values": [-56.3, -45.4, -44.6]}], "localised_orbitals": [{"eV": -0.04, "spin": "up", "filling": 1.0, "share_on_the_near_atoms": 0.51, "largest_shares": {"Ge81": 0.12, "Ge90": 0.12, "Ge100": 0.06, "Ge96": 0.06}}, {"eV": 0.41, "spin": "down", "filling": 0.0, "share_on_the_near_atoms": 0.51, "largest_shares": {"Ge81": 0.1, "Ge90": 0.1, "Ge100": 0.05, "Ge96": 0.05}}], "included_correction_for_periodic_images_eV": 0.02, "near_atoms_angstrom": {"Ge90": [-0.47, 1.38, -1.34], "Ge81": [0.48, -1.39, -1.34], "Ge109": [-1.32, -0.44, 1.45], "Ge102": [1.32, 0.44, 1.45], "Ge97": [3.34, 1.14, 0.02], "Ge99": [-3.34, -1.14, 0.02], "Ge96": [1.2, -3.43, -0.05], "Ge100": [-1.2, 3.43, -0.04], "Ge72": [1.12, 2.4, -2.9], "Ge71": [-1.12, -2.4, -2.91], "Ge80": [-2.36, 1.23, -2.9], "Ge77": [2.36, -1.23, -2.9], "Ge111": [-1.18, -2.39, 2.93], "Ge112": [1.18, 2.39, 2.93], "Ge117": [2.39, -1.19, 2.93], "Ge120": [-2.4, 1.19, 2.93], "Ge84": [-4.2, 0.6, -1.45]}}, "change of HSE06's formation energy in a cell of twice the area, eV": 0.02}, {"charge": "−2", "formation_energy_eV": {"HSE06": 2.12, "HISS": 3.24, "r²SCAN": 1.64}, "in_HSE06": {"net_spin_moment_mu_B": 0, "atoms": [{"atom": "Ge109", "bonds_angstrom": {"Ge120": 2.462, "Ge111": 2.469, "Ge99": 2.56, "Ge102": 2.751}, "bond_angles_degrees": [99.2, 99.3, 100.2, 100.5, 102.8, 147.0], "iao_charge": 0.02, "iao_charge_in_the_clean_stack": 0.0}, {"atom": "Ge102", "bonds_angstrom": {"Ge117": 2.462, "Ge112": 2.469, "Ge97": 2.56, "Ge109": 2.751}, "bond_angles_degrees": [99.2, 99.4, 100.3, 100.5, 102.8, 147.0], "iao_charge": 0.02, "iao_charge_in_the_clean_stack": 0.0}, {"atom": "Ge90", "bonds_angstrom": {"Ge80": 2.465, "Ge72": 2.48, "Ge100": 2.488}, "bond_angles_degrees": [92.4, 98.1, 99.1], "iao_charge": -0.16, "iao_charge_in_the_clean_stack": 0.0}, {"atom": "Ge81", "bonds_angstrom": {"Ge77": 2.465, "Ge71": 2.48, "Ge96": 2.488}, "bond_angles_degrees": [92.4, 98.1, 99.1], "iao_charge": -0.16, "iao_charge_in_the_clean_stack": 0.0}], "distances_across_the_defect_angstrom": {"Ge109–Ge102": 2.75, "Ge90–Ge81": 3.02, "Ge109–Ge90": 3.29, "Ge102–Ge81": 3.29, "Ge102–Ge90": 3.34, "Ge109–Ge81": 3.34}, "new_bonds_angstrom": {"Ge102–Ge109": 2.75}, "largest_move_of_a_host_atom_angstrom": {"within 5 Å": 0.55, "beyond": 0.2}, "localised_orbitals": [{"eV": 0.15, "spin": "both", "filling": 1.0, "share_on_the_near_atoms": 0.52, "largest_shares": {"Ge81": 0.12, "Ge90": 0.12, "Ge96": 0.06, "Ge100": 0.06}}], "included_correction_for_periodic_images_eV": 0.1, "near_atoms_angstrom": {"Ge90": [-0.52, 1.42, -1.21], "Ge81": [0.52, -1.42, -1.21], "Ge109": [-1.31, -0.41, 1.4], "Ge102": [1.31, 0.41, 1.4], "Ge99": [-3.34, -1.11, 0.01], "Ge97": [3.35, 1.11, 0.01], "Ge100": [-1.23, 3.52, -0.08], "Ge96": [1.24, -3.52, -0.08], "Ge72": [1.07, 2.38, -2.86], "Ge71": [-1.07, -2.38, -2.86], "Ge80": [-2.33, 1.28, -2.87], "Ge77": [2.33, -1.28, -2.87], "Ge112": [1.17, 2.37, 2.9], "Ge111": [-1.17, -2.37, 2.9], "Ge120": [-2.39, 1.21, 2.91], "Ge117": [2.39, -1.21, 2.91], "Ge84": [-4.2, 0.63, -1.46]}}, "change of HSE06's formation energy in a cell of twice the area, eV": 0.06}], "charges_tried_and_not_held": {"r²SCAN": {"−3": "an electron lay in the stack's own empty states, wholly or in part", "−4": "an electron lay in the stack's own empty states, wholly or in part"}}, "agreement_of_the_functionals": {"formation_energies_of_one_sign": "3 of 3"}, "run_times": ["r²SCAN relaxation in our DFT code (240 atoms): 79 s on 16 vCPUs (AMD EPYC).", "search of the defect's forms with the learned potential PET-MAD, 2 runs (239 atoms): 166 to 185 s each on 16 vCPUs (Intel Xeon).", "r²SCAN single point with a search for lower states in our DFT code (240 atoms): 116 s on 32 vCPUs (AMD EPYC).", "r²SCAN rough single points on the proposed forms in our DFT code, 2 runs (239 atoms): 114 to 254 s each on 16 vCPUs (AMD EPYC 9755).", "r²SCAN relaxation in our DFT code, 13 runs (239 atoms): 10 to 20 s each on one H100.", "relaxations with a learned potential, and not DFT, 6 runs (239 atoms): 5 to 8 s each on one shared H100.", "r²SCAN single point with a search for lower states in our DFT code, 3 runs (239 atoms): 14 to 35 s each on one H100.", "HSE06 relaxation in our DFT code (240 atoms): 18 s on one H200.", "HSE06 single point with a search for lower states in our DFT code (240 atoms): 51 s on one H200.", "HSE06 relaxation in our DFT code, 7 runs (239 to 480 atoms): 18 to 127 s each on one H100.", "HSE06 single point with a search for lower states in our DFT code, 6 runs (239 atoms): 51 to 88 s each on one H100.", "HISS single point with a search for lower states in our DFT code, 3 runs (239 atoms): 65 to 70 s each on one H100.", "HISS single point with a search for lower states in our DFT code (240 atoms): 83 s on one H200.", "TASK single point with a search for lower states in our DFT code, 3 runs (239 atoms): 14 to 17 s each on one H100.", "TASK single point with a search for lower states in our DFT code (240 atoms): 118 s on 32 vCPUs (AMD EPYC)."]}